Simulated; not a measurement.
{"material": "amorphous SiO₂/largely crystalline HfO₂ with an oxide layer of B", "family": "dipole layers between amorphous silica and largely crystalline hafnia", "design": {"dopant": "B", "codopant": null, "share": 50}, "added_cations_1e14_per_cm2": {"B": 7.26}, "method": "Learned potentials made this structure. NEP89 quenched the two films, and PET-MAD relaxed them, and then, with every mass set to 25 u, melted the middle of the stack at 5000 K, held it at 3200 K for 4.5 ps, cooled it to 1400 K in 9 ps and then to 100 K, and relaxed it. r²SCAN in our DFT code at 500 eV (PAW, Γ point, dipole correction) then relaxed it for up to 12 steps, towards 0.12 eV/Å. Atoms tagged 0 stayed where the potentials put them, and those tagged 2 moved as one body. A threshold shift is the vacuum step of a blank, which is the same stack with a layer of HfO₂, less this stack's.", "check_against_measurements": {"summary": "This method missed its check against measured shifts twice. At first, against the stack with no layer, only three of La, Al, Y, Mg and Sc had the right sign, where four were asked. The blank was brought in after that, and Ti, Ta, Sr and three lanthanides were tried, the last with Y standing in for them in the melt. Differences between layers were then 0.32 V off (root mean square), where 0.25 was allowed and predicting no change gives 0.44. Against the blank, ten of the 11 shifts were too negative, and two of the three measured as positive weren't reproduced. The most negative shift was about twice the largest reported for it, and for the four new elements with negative measured shifts, differences were no better than predicting none. So the check supports a large change's direction, and not its size. Most measured doses are unknown, and two values are inferred from abstracts. The other elements, and the gap, thickness and energy, are unchecked.", "properties": {"threshold shift": {"bar": "missed, with differences between layers 0.32 V off, where 0.25 was allowed and predicting no change gives 0.44, and two of three measured positive shifts not reproduced", "least_change_taken_as_resolved": "0.75 V"}}}, "limits": "There is no silicon channel, gate metal or fixed charge, and the layer was put at the interface by hand. The potentials have no explicit long-range electrostatics. PET-MAD's energies favour large dipoles more than r²SCAN's do, so it probably exaggerates differences between layers. The slab's free faces can set its gap.", "caution": "Some of these results are doubtful; see the notes after them.", "zero_of_the_shifts": "The blank only adds HfO₂ to HfO₂, which should shift nothing, yet its vacuum step lies 0.26 ± 0.05 V from that of the stack with no layer, for an unknown cause. So the zero of these shifts is unsure by about that much, and those from the blank were mostly more negative than the measured ones. This layer's mean shift is negative from the blank and positive from the stack with no layer, so the calculation doesn't show which way it moves a threshold.", "cells": 127, "threshold_shift_V": {"mean": -0.07, "standard_error": 0.08}, "added_thickness_angstrom": {"mean": 2.224, "standard_error": 0.026}, "slab_gap_r2SCAN_plus_HSE06_opening_eV": {"mean": 5.09, "standard_error": 0.055}, "energy_per_cation_from_crystalline_oxide_eV": {"mean": 0.133, "standard_error": 0.029}, "single_cells_shifts_V": [0.25, 0.52, 0.99, 0.36, -0.17, 0.65, -1.27, 3.3, -0.28, 0.06, 0.06, -0.27, -0.03, 0.12, -0.12, -0.33, -0.33, 0.38, 0.42, 1.09, -0.32, -0.9, -0.09, 1.25, -1.39, 1.49, 0.05, 0.0, 0.54, 0.17, 0.68, -0.25, 0.86, -1.18, -0.23, 0.58, 0.16, -0.36, -1.28, -0.2, 0.04, 0.35, 0.36, -0.68, 0.04, -0.19, 1.92, 0.4, -0.0, -0.0, -0.61, 0.26, 1.87, 0.84, -0.96, -0.1, -0.26, 0.25, -1.02, -0.61, 0.33, 1.16, -0.12, -1.05, 0.48, 1.15, -0.05, -0.21, -0.65, -0.92, 0.92, 1.32, -0.07, 0.05, -1.14, 0.21, -0.45, -1.32, 0.23, -0.96, 0.35, 0.11, 0.03, 2.11, -0.29, 0.32, 0.01, -0.04, 0.45, -0.01, -1.45, 1.21, -0.26, -0.38, -0.58, -2.57, -0.5, -0.38, 0.61, -2.63, 0.04, 1.03, -0.65, 0.39, -0.21, 0.83, -1.65, -0.48, -0.42, 0.34, -2.98, -1.26, 0.3, 0.93, 0.28, -0.2, -1.02, -0.63, -0.89, 0.31, -0.16, 0.28, -2.37, -0.78, -0.7, -0.67, -0.48], "report": "Means over 127 cells, each ± its standard error. Learned potentials melted, quenched and relaxed them, and r²SCAN relaxed their middles further.\nLeft out: 1 because the gap was under 0.2 eV.\nThreshold shift from the blank: −0.07 ± 0.08 V. Single cells scatter by 0.90 V, with quartiles of −0.49, −0.03 and +0.36 V.\nThat is a dipole of −0.03 ± 0.03 D for each added cation, counted positive where the hafnia's side is positive.\nFrom the stack with no layer, the shift would be +0.19 ± 0.08 V. The check against measurements didn't settle which zero is better.\nFormal ionic charges on the same atoms, with no electronic screening, would give +0.37 ± 0.27 V from the blank.\nIn 4 of the cells, HSE06 at fixed atoms moves the shift by +0.03 ± 0.02 V. That isn't included.\nNo measured shift was compared for B.\nB: effective coordination number 3.0, with B–O bonds of 1.37 Å. Of its oxygens, 27% also bind Si and 62% Hf. Its depths have a standard deviation of 1.9 Å.\nAgainst the blank, Si–O–Si bridges change by +1.9 ± 0.2 a cell, and oxygens on just one Si by −3.9 ± 0.4.\nThickness added to the stack with no layer: +2.22 ± 0.03 Å.\nGap of the whole slab: 5.09 ± 0.06 eV, against 5.09 in the blank. It is r²SCAN's mean of 4.00 eV, plus the 1.09 eV that HSE06 adds in 4 of the cells.\nIn r²SCAN the highest filled state lies 95% on O, with 35% in the two unmelted outer layers. In r²SCAN the lowest empty state lies 56% on Hf, 41% on O, with 68% in the two unmelted outer layers. A state's shares are as our DFT code divides it among the atoms, and another division would give other shares.\nEnergy to take in a cation from B₂O₃ (space group 152, relaxed in r²SCAN in VASP): +0.13 ± 0.03 eV. It includes what the fast quench leaves in the glass.\nr²SCAN's root mean square force on the melted atoms was 0.17 eV/Å before it relaxed them. The largest force left in a cell has a median of 0.10 eV/Å, and is at most 1.23.", "notes_on_the_results": {"known_limit": "The melt's height was fixed by an assumed volume for each oxide, mostly near its crystal's, so the added thickness largely repeats that input, and says little about which volumes suit a glass. Also, the blank's own HfO₂ opens about two Si–O–Si bridges a cell, and leaves about four more oxygens on one Si, so a gain in bridges against the blank needn't mean that a layer makes any. "}, "run_times": ["melt and quench of 2 cells with the learned potential PET-MAD, 64 runs (164 atoms): 2,351 to 4,803 s each on 4 vCPUs (AMD EPYC, Intel Xeon).", "r²SCAN relaxation in our DFT code, 128 runs (164 atoms): 96 to 655 s each on 16 vCPUs (AMD EPYC, Intel Xeon).", "HSE06 single point in our DFT code, 4 runs (164 atoms): 414 to 902 s each on 16 vCPUs (AMD EPYC, Intel Xeon)."]}